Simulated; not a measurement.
{"formula": "Nb2Ir2GaSb", "space_group": "I-42d", "property": "point defect", "of": {"defect": "O on Sb's site"}, "method": {"name": "r²SCAN supercell at one k-point, searched from several starting structures in PBEsol, corrected for its size, and set against HSE06's band edges", "program": "VASP 6.6.1, with our DFT code for the band edges and the permittivity, and pydefect 0.10.1 for the correction"}, "notes": ["Charges from +1 to −1 were calculated, in a supercell of 60 atoms whose images lie 11.4 Å apart. There, at one mean-value k-point, away from Γ, VASP relaxed 15 defect structures with PBEsol, and then, with r²SCAN, the best at each charge that the defect held. A relaxation stops, often at its first step in the second functional, once it is predicted to gain under 4 meV more in the first or 8 meV in the second, and that gain is counted. One that runs out of steps may have up to 50 meV left. The size correction (after Kumagai and Oba) uses a static permittivity of 28, from our DFT code's perturbation theory with r²SCAN. That functional gives this crystal a direct gap of only 0.55 eV, so the permittivity is a rough one, from a coarse k-mesh that avoids the points of high symmetry.", "O₂ is taken as no richer than at 1000 K and 1 bar, and all else is at 0 K.", "Only the nearest neighbours are listed, so longer bonds may be left out.", "The remaining notes are on the crystal's structure and ground state.", "In an intermetallic compound, boride, carbide or silicide of a transition metal, the gap in r²SCAN can be too wide as well as too narrow."], "caution": "Some of these results are doubtful; see the notes after them.", "structure": {"cell": {"a": 6.107, "c": 12.198}, "sites": [["Nb", "8c", 0, 0, 0.2445], ["Ir", "8d", 0.2458, 0.25, 0.125], ["Ga", "4a", 0, 0, 0], ["Sb", "4b", 0, 0, 0.5]], "relaxed_in": "r²SCAN", "starting_structure": "a calculated one from the Open Quantum Materials Database"}, "values": {"host_band_gap_eV": 0.97, "stable_charges": [0, -1], "further_charges_may_be_stable": true, "transition_levels": [{"charges": "0/-1", "above_valence_band_eV": null, "below_conduction_band_eV": null}], "formation_energy_with_fermi_level_at_valence_band_top_eV": {"0": null, "-1": 5.95}, "formation_energy_with_fermi_level_in_mid_gap_eV": 5.47, "growth_for_these_energies": {"favours_the_defect": "most", "chemical_potentials_from_elements_at_0_K_eV": {"O": -3.82, "Sb": -0.81}, "in_equilibrium_with": ["solid NbIrGa from OQMD", "solid NbIr₃ from the Materials Project", "solid Nb₂O₃ (structure by analogy)"]}}, "ground_state": {"method": "r²SCAN", "program": "our DFT code", "energy_above_hull_meV_per_atom": 0, "magnetic_order": "none"}, "notes_on_the_results": {"notes": ["Aligned by the mean electrostatic potential, HSE06's valence-band top lies 0.26 eV below r²SCAN's, and its conduction-band bottom 0.17 eV above r²SCAN's, whose gap is 0.54 eV with the supercell's settings. These values leave out spin–orbit coupling, which narrows the ground state's gap by 0.02 eV. Unless it is said below, a deep level stays put while those edges move, so its depth changes by that edge's shift.", "The level (0/−1) isn't settled: at a charge of 0, the search for a trapped hole found only one that is spread over many atoms, whose depth this method can't give. It isn't known whether the defect can turn positive.", "At a charge of −1, it has 3 Nb at 1.96 to 2.95 Å and 2 Ir at 2.29 to 2.32 Å, where Sb had 4 Ir at 2.66 Å and 6 Nb at 3.05 to 3.12 Å (of which 3 Nb are now 3.62 to 4.20 Å away and 2 Ir are now 3.13 to 3.77 Å away), and lies 1.3 Å off the site.", "These further numbers aren't settled. A state at a charge of 0 isn't counted, since a carrier might trap itself more deeply. If it is counted, then by r²SCAN's own states, at +1, 0 and −1, (0/−1) lies 0.40 eV above the valence-band top.", "By a count of its electrons it could be a donor, but no run at a positive charge gave a state that is counted. r²SCAN's valence band lies above HSE06's, and may cover a donor level. So any level near that band may be wrong, and a positive charge may be stable.", "These numbers aren't settled, and are only for information. With the Fermi level at the valence-band top, the formation energy came out at 5.95 eV or less at a charge of 0. A bound isn't a run's energy, but that of the next charge with a weakly bound carrier added."], "on_the_method": {"known_error": "Twenty donors' levels were 0.15 eV from measured ones on average, but the seven deeper than 0.1 eV were 0.4 off and the worst 1.4; formation energies were 0.5 eV off for Schottky and Frenkel pairs, nearly all in halides, and a like calculation of neutral oxygen vacancies was 0.8 eV off."}}, "run_times": {"this_property": ["Our DFT code, r²SCAN single point (12 atoms, 36 k-points): 15 s on 4 vCPUs (Intel Xeon).", "Our DFT code, HSE06 single point with band energies (12 atoms, 75 k-points, bands at 4 k-points): 89 s on 16 vCPUs (AMD EPYC).", "Our DFT code, r²SCAN single point with band energies (12 atoms, 75 k-points, bands at 4 k-points): 15 s on 4 vCPUs (Intel Xeon).", "Our DFT code, r²SCAN DFPT permittivity and Born charges with their ground state (12 atoms, 32 k-points): 17 min on 4 vCPUs (Intel Xeon).", "Our DFT code, r²SCAN DFPT Γ-point phonons with their ground state (12 atoms, 32 k-points): 15 min on 16 vCPUs (Intel Xeon).", "pydefect, finite-size charge corrections, 13 runs: 2 s each on 4 vCPUs (AMD EPYC), summing to 26 s.", "Its runs, timed or not, include those on the perfect crystal, and any on an element, but not those behind its hull of competing phases."]}}